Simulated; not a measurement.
{"series": "on hydroxylated rutile SnO₂(110), with 4.7 terminal OH and 4.7 bridging OH per nm²: first SnL₄ binds at O–H and loses L as HL; and in this step H₂O replaces the grafted group's L with OH, releasing HL", "what_changes": "the ligand L", "about": "These values are gathered from the members' own records, and the series may have further members that aren't given here. A pair of members is compared in the methods that have both. The methods disagree on it if two put it in opposite orders, each by more than any stated margin, and it's otherwise too close to tell if one is within that margin. Signs are counted likewise. A percentage is null where the mean size is within the margin. Agreement between methods doesn't show that they're right.", "quantities": [{"quantity": "the barrier from the lowest earlier minimum on the surface to the saddle, in eV", "methods_and_checks": ["Plane-wave PAW DFT on slabs in the DFT code, with no zero-point terms. A learned potential proposed the structures, r²SCAN+rVV10 converged them, and any other method is a single point on those. This sort of step missed our check against measurements. Against 4 measured apparent activation energies, of silanes with silica's OH and of water with Al–CH₃, with zero-point terms added, r²SCAN+rVV10 was off by 0.27 eV on average (31% of their mean size), and too low in 2. On the same structures the error was 0.26 eV (30%) in HSE06-D3(BJ), 0.28 eV (33%) in rev-vdW-DF2, 0.48 eV (56%) in RPBE. Of 5 differences over 0.3 eV between those cases, r²SCAN+rVV10 had the right sign in 3, and was off by 0.45 eV (55%) on average. One reference was measured in supercritical CO₂, and one is our slope through two measured rates. No barrier of a metal precursor, or on a nitride, was checked. As a rough test of energies, one molecule's ligand exchanges in r²SCAN+rVV10 released this share of a whole cycle's measured heat, which includes the film's condensation: 72% for Al₂O₃. RPBE has no dispersion term, so can put a state that dispersion binds, as it does a large adsorbed molecule, far too high. The methods' agreement is therefore also counted without it."], "members": [{"member": "Br", "r²SCAN+rVV10": 0.9, "HSE06-D3(BJ)": 1.05, "rev-vdW-DF2": 0.93, "RPBE": 0.88, "ωB97M-V": 0.99}, {"member": "Cl", "r²SCAN+rVV10": 0.8, "HSE06-D3(BJ)": 0.76, "rev-vdW-DF2": 0.74, "RPBE": 0.67, "ωB97M-V": 0.87}, {"member": "Me", "note": "Its own record lists a doubt.", "r²SCAN+rVV10": 1.44, "HSE06-D3(BJ)": 1.63, "rev-vdW-DF2": 1.52, "RPBE": 1.62, "ωB97M-V": 1.75}, {"member": "NMe₂", "note": "Its own record lists a doubt. It counts from a metastable form of the surface, which other members may not.", "r²SCAN+rVV10": 0.88, "HSE06-D3(BJ)": 1.02, "rev-vdW-DF2": 0.94, "RPBE": 0.98}], "agreement": {"margin": 0.03, "all methods but RPBE": {"on_each_member's_sign": {"agree": 4, "disagree": 0}, "on_each_pair's_order": {"agree": 5, "disagree": 0, "too_close_to_tell": 1}}, "all methods": {"on_each_member's_sign": {"agree": 4, "disagree": 0}, "on_each_pair's_order": {"agree": 5, "disagree": 0, "too_close_to_tell": 1}}, "HSE06-D3(BJ) against r²SCAN+rVV10": {"on_each_member's_sign": {"agree": 4, "disagree": 0}, "on_each_pair's_order": {"agree": 5, "disagree": 0, "too_close_to_tell": 1}, "mean_difference": 0.11, "mean_absolute_difference_as_percent_of_the_mean_size": 12.9, "mean_absolute_difference_in_changes_between_members_as_percent_of_their_mean_size": 36.1}, "rev-vdW-DF2 against r²SCAN+rVV10": {"on_each_member's_sign": {"agree": 4, "disagree": 0}, "on_each_pair's_order": {"agree": 5, "disagree": 0, "too_close_to_tell": 1}, "mean_difference": 0.0275, "mean_absolute_difference_as_percent_of_the_mean_size": 5.7, "mean_absolute_difference_in_changes_between_members_as_percent_of_their_mean_size": 23.2}, "ωB97M-V against r²SCAN+rVV10": {"on_each_member's_sign": {"agree": 3, "disagree": 0}, "on_each_pair's_order": {"agree": 3, "disagree": 0}, "mean_difference": 0.157, "mean_absolute_difference_as_percent_of_the_mean_size": 15.0, "mean_absolute_difference_in_changes_between_members_as_percent_of_their_mean_size": 37.5}, "RPBE against r²SCAN+rVV10": {"on_each_member's_sign": {"agree": 4, "disagree": 0}, "on_each_pair's_order": {"agree": 5, "disagree": 0, "too_close_to_tell": 1}, "mean_difference": 0.0325, "mean_absolute_difference_as_percent_of_the_mean_size": 10.7, "mean_absolute_difference_in_changes_between_members_as_percent_of_their_mean_size": 54.1}}}, {"quantity": "the largest rise on the whole way from the reactants to the products, any desorption included, in eV", "methods_and_checks": ["Plane-wave PAW DFT on slabs in the DFT code, with no zero-point terms. A learned potential proposed the structures, r²SCAN+rVV10 converged them, and any other method is a single point on those. This sort of step missed our check against measurements. Against 4 measured apparent activation energies, of silanes with silica's OH and of water with Al–CH₃, with zero-point terms added, r²SCAN+rVV10 was off by 0.27 eV on average (31% of their mean size), and too low in 2. On the same structures the error was 0.26 eV (30%) in HSE06-D3(BJ), 0.28 eV (33%) in rev-vdW-DF2, 0.48 eV (56%) in RPBE. Of 5 differences over 0.3 eV between those cases, r²SCAN+rVV10 had the right sign in 3, and was off by 0.45 eV (55%) on average. One reference was measured in supercritical CO₂, and one is our slope through two measured rates. No barrier of a metal precursor, or on a nitride, was checked. As a rough test of energies, one molecule's ligand exchanges in r²SCAN+rVV10 released this share of a whole cycle's measured heat, which includes the film's condensation: 72% for Al₂O₃. RPBE has no dispersion term, so can put a state that dispersion binds, as it does a large adsorbed molecule, far too high. The methods' agreement is therefore also counted without it."], "members": [{"member": "Br", "r²SCAN+rVV10": 1.17, "HSE06-D3(BJ)": 1.28, "rev-vdW-DF2": 1.13, "RPBE": 0.88, "ωB97M-V": 1.1}, {"member": "Cl", "r²SCAN+rVV10": 1.31, "HSE06-D3(BJ)": 1.23, "rev-vdW-DF2": 1.14, "RPBE": 0.67, "ωB97M-V": 1.22}, {"member": "Me", "note": "Its own record lists a doubt.", "r²SCAN+rVV10": 1.44, "HSE06-D3(BJ)": 1.63, "rev-vdW-DF2": 1.52, "RPBE": 1.62, "ωB97M-V": 1.75}, {"member": "NMe₂", "note": "Its own record lists a doubt. It counts from a metastable form of the surface, which other members may not.", "r²SCAN+rVV10": 0.88, "HSE06-D3(BJ)": 1.02, "rev-vdW-DF2": 0.94, "RPBE": 0.98}], "agreement": {"margin": 0.03, "all methods but RPBE": {"on_each_member's_sign": {"agree": 4, "disagree": 0}, "on_each_pair's_order": {"agree": 5, "disagree": 1}}, "all methods": {"on_each_member's_sign": {"agree": 4, "disagree": 0}, "on_each_pair's_order": {"agree": 3, "disagree": 3}}, "HSE06-D3(BJ) against r²SCAN+rVV10": {"on_each_member's_sign": {"agree": 4, "disagree": 0}, "on_each_pair's_order": {"agree": 5, "disagree": 1}, "mean_difference": 0.09, "mean_absolute_difference_as_percent_of_the_mean_size": 10.8, "mean_absolute_difference_in_changes_between_members_as_percent_of_their_mean_size": 46.2}, "rev-vdW-DF2 against r²SCAN+rVV10": {"on_each_member's_sign": {"agree": 4, "disagree": 0}, "on_each_pair's_order": {"agree": 5, "disagree": 0, "too_close_to_tell": 1}, "mean_difference": -0.0175, "mean_absolute_difference_as_percent_of_the_mean_size": 7.3, "mean_absolute_difference_in_changes_between_members_as_percent_of_their_mean_size": 46.7}, "ωB97M-V against r²SCAN+rVV10": {"on_each_member's_sign": {"agree": 3, "disagree": 0}, "on_each_pair's_order": {"agree": 3, "disagree": 0}, "mean_difference": 0.05, "mean_absolute_difference_as_percent_of_the_mean_size": 12.0, "mean_absolute_difference_in_changes_between_members_as_percent_of_their_mean_size": 148.1}, "RPBE against r²SCAN+rVV10": {"on_each_member's_sign": {"agree": 4, "disagree": 0}, "on_each_pair's_order": {"agree": 3, "disagree": 3}, "mean_difference": -0.162, "mean_absolute_difference_as_percent_of_the_mean_size": 25.2, "mean_absolute_difference_in_changes_between_members_as_percent_of_their_mean_size": 156.6}}}, {"quantity": "the saddle's energy from the gas, in eV", "methods_and_checks": ["Plane-wave PAW DFT on slabs in the DFT code, with no zero-point terms. A learned potential proposed the structures, r²SCAN+rVV10 converged them, and any other method is a single point on those. This sort of step missed our check against measurements. Against 4 measured apparent activation energies, of silanes with silica's OH and of water with Al–CH₃, with zero-point terms added, r²SCAN+rVV10 was off by 0.27 eV on average (31% of their mean size), and too low in 2. On the same structures the error was 0.26 eV (30%) in HSE06-D3(BJ), 0.28 eV (33%) in rev-vdW-DF2, 0.48 eV (56%) in RPBE. Of 5 differences over 0.3 eV between those cases, r²SCAN+rVV10 had the right sign in 3, and was off by 0.45 eV (55%) on average. One reference was measured in supercritical CO₂, and one is our slope through two measured rates. No barrier of a metal precursor, or on a nitride, was checked. As a rough test of energies, one molecule's ligand exchanges in r²SCAN+rVV10 released this share of a whole cycle's measured heat, which includes the film's condensation: 72% for Al₂O₃. RPBE has no dispersion term, so can put a state that dispersion binds, as it does a large adsorbed molecule, far too high. The methods' agreement is therefore also counted without it."], "members": [{"member": "Br", "r²SCAN+rVV10": 0.19, "HSE06-D3(BJ)": 0.37, "rev-vdW-DF2": 0.29, "RPBE": 0.7, "ωB97M-V": 0.38}, {"member": "Cl", "r²SCAN+rVV10": 0.0, "HSE06-D3(BJ)": 0.14, "rev-vdW-DF2": 0.11, "RPBE": 0.62, "ωB97M-V": 0.2}, {"member": "Me", "note": "Its own record lists a doubt.", "r²SCAN+rVV10": 0.7, "HSE06-D3(BJ)": 0.92, "rev-vdW-DF2": 0.82, "RPBE": 1.34, "ωB97M-V": 1.08}, {"member": "NMe₂", "note": "Its own record lists a doubt. It counts from a metastable form of the surface, which other members may not.", "r²SCAN+rVV10": 0.06, "HSE06-D3(BJ)": 0.27, "rev-vdW-DF2": 0.18, "RPBE": 0.71}], "agreement": {"margin": 0.03, "all methods but RPBE": {"on_each_member's_sign": {"agree": 3, "disagree": 0, "too_close_to_tell": 1}, "on_each_pair's_order": {"agree": 6, "disagree": 0}}, "all methods": {"on_each_member's_sign": {"agree": 3, "disagree": 0, "too_close_to_tell": 1}, "on_each_pair's_order": {"agree": 5, "disagree": 0, "too_close_to_tell": 1}}, "HSE06-D3(BJ) against r²SCAN+rVV10": {"on_each_member's_sign": {"agree": 3, "disagree": 0, "too_close_to_tell": 1}, "on_each_pair's_order": {"agree": 6, "disagree": 0}, "mean_difference": 0.188, "mean_absolute_difference_as_percent_of_the_mean_size": 78.9, "mean_absolute_difference_in_changes_between_members_as_percent_of_their_mean_size": 12.1}, "rev-vdW-DF2 against r²SCAN+rVV10": {"on_each_member's_sign": {"agree": 3, "disagree": 0, "too_close_to_tell": 1}, "on_each_pair's_order": {"agree": 6, "disagree": 0}, "mean_difference": 0.112, "mean_absolute_difference_as_percent_of_the_mean_size": 47.4, "mean_absolute_difference_in_changes_between_members_as_percent_of_their_mean_size": 3.1}, "ωB97M-V against r²SCAN+rVV10": {"on_each_member's_sign": {"agree": 2, "disagree": 0, "too_close_to_tell": 1}, "on_each_pair's_order": {"agree": 3, "disagree": 0}, "mean_difference": 0.257, "mean_absolute_difference_as_percent_of_the_mean_size": 86.5, "mean_absolute_difference_in_changes_between_members_as_percent_of_their_mean_size": 27.1}, "RPBE against r²SCAN+rVV10": {"on_each_member's_sign": {"agree": 3, "disagree": 0, "too_close_to_tell": 1}, "on_each_pair's_order": {"agree": 5, "disagree": 0, "too_close_to_tell": 1}, "mean_difference": 0.605, "mean_absolute_difference_as_percent_of_the_mean_size": 254.7, "mean_absolute_difference_in_changes_between_members_as_percent_of_their_mean_size": 19.7}}}, {"quantity": "the adsorption energy, in eV", "methods_and_checks": ["Plane-wave PAW DFT on slabs in the DFT code, with no zero-point terms. A learned potential proposed the structures, r²SCAN+rVV10 converged them, and any other method is a single point on those. This sort of step missed our check against measurements. Against 4 measured apparent activation energies, of silanes with silica's OH and of water with Al–CH₃, with zero-point terms added, r²SCAN+rVV10 was off by 0.27 eV on average (31% of their mean size), and too low in 2. On the same structures the error was 0.26 eV (30%) in HSE06-D3(BJ), 0.28 eV (33%) in rev-vdW-DF2, 0.48 eV (56%) in RPBE. Of 5 differences over 0.3 eV between those cases, r²SCAN+rVV10 had the right sign in 3, and was off by 0.45 eV (55%) on average. One reference was measured in supercritical CO₂, and one is our slope through two measured rates. No barrier of a metal precursor, or on a nitride, was checked. As a rough test of energies, one molecule's ligand exchanges in r²SCAN+rVV10 released this share of a whole cycle's measured heat, which includes the film's condensation: 72% for Al₂O₃. RPBE has no dispersion term, so can put a state that dispersion binds, as it does a large adsorbed molecule, far too high. The methods' agreement is therefore also counted without it."], "members": [{"member": "Br", "r²SCAN+rVV10": -0.71, "HSE06-D3(BJ)": -0.67, "rev-vdW-DF2": -0.64, "RPBE": -0.19, "ωB97M-V": -0.6}, {"member": "Cl", "r²SCAN+rVV10": -0.8, "HSE06-D3(BJ)": -0.62, "rev-vdW-DF2": -0.63, "RPBE": -0.05, "ωB97M-V": -0.68}, {"member": "Me", "note": "Its own record lists a doubt.", "r²SCAN+rVV10": -0.74, "HSE06-D3(BJ)": -0.71, "rev-vdW-DF2": -0.7, "RPBE": -0.27, "ωB97M-V": -0.67}, {"member": "NMe₂", "note": "Its own record lists a doubt. It counts from a metastable form of the surface, which other members may not.", "r²SCAN+rVV10": -0.82, "HSE06-D3(BJ)": -0.75, "rev-vdW-DF2": -0.76, "RPBE": -0.27}], "agreement": {"margin": 0.03, "all methods but RPBE": {"on_each_member's_sign": {"agree": 4, "disagree": 0}, "on_each_pair's_order": {"agree": 2, "disagree": 2, "too_close_to_tell": 2}}, "all methods": {"on_each_member's_sign": {"agree": 4, "disagree": 0}, "on_each_pair's_order": {"agree": 1, "disagree": 2, "too_close_to_tell": 3}}, "HSE06-D3(BJ) against r²SCAN+rVV10": {"on_each_member's_sign": {"agree": 4, "disagree": 0}, "on_each_pair's_order": {"agree": 2, "disagree": 2, "too_close_to_tell": 2}, "mean_difference": 0.08, "mean_absolute_difference_as_percent_of_the_mean_size": 10.4, "mean_absolute_difference_in_changes_between_members_as_percent_of_their_mean_size": 123.1}, "rev-vdW-DF2 against r²SCAN+rVV10": {"on_each_member's_sign": {"agree": 4, "disagree": 0}, "on_each_pair's_order": {"agree": 2, "disagree": 1, "too_close_to_tell": 3}, "mean_difference": 0.085, "mean_absolute_difference_as_percent_of_the_mean_size": 11.1, "mean_absolute_difference_in_changes_between_members_as_percent_of_their_mean_size": 102.6}, "ωB97M-V against r²SCAN+rVV10": {"on_each_member's_sign": {"agree": 3, "disagree": 0}, "on_each_pair's_order": {"agree": 1, "disagree": 0, "too_close_to_tell": 2}, "mean_difference": 0.1, "mean_absolute_difference_as_percent_of_the_mean_size": 13.3, "mean_absolute_difference_in_changes_between_members_as_percent_of_their_mean_size": 55.6}, "RPBE against r²SCAN+rVV10": {"on_each_member's_sign": {"agree": 4, "disagree": 0}, "on_each_pair's_order": {"agree": 1, "disagree": 2, "too_close_to_tell": 3}, "mean_difference": 0.573, "mean_absolute_difference_as_percent_of_the_mean_size": 74.6, "mean_absolute_difference_in_changes_between_members_as_percent_of_their_mean_size": 223.1}}}, {"quantity": "the reaction energy, in eV", "methods_and_checks": ["Plane-wave PAW DFT on slabs in the DFT code, with no zero-point terms. A learned potential proposed the structures, r²SCAN+rVV10 converged them, and any other method is a single point on those. This sort of step missed our check against measurements. Against 4 measured apparent activation energies, of silanes with silica's OH and of water with Al–CH₃, with zero-point terms added, r²SCAN+rVV10 was off by 0.27 eV on average (31% of their mean size), and too low in 2. On the same structures the error was 0.26 eV (30%) in HSE06-D3(BJ), 0.28 eV (33%) in rev-vdW-DF2, 0.48 eV (56%) in RPBE. Of 5 differences over 0.3 eV between those cases, r²SCAN+rVV10 had the right sign in 3, and was off by 0.45 eV (55%) on average. One reference was measured in supercritical CO₂, and one is our slope through two measured rates. No barrier of a metal precursor, or on a nitride, was checked. As a rough test of energies, one molecule's ligand exchanges in r²SCAN+rVV10 released this share of a whole cycle's measured heat, which includes the film's condensation: 72% for Al₂O₃. RPBE has no dispersion term, so can put a state that dispersion binds, as it does a large adsorbed molecule, far too high. The methods' agreement is therefore also counted without it."], "members": [{"member": "Br", "r²SCAN+rVV10": 0.46, "HSE06-D3(BJ)": 0.61, "rev-vdW-DF2": 0.48, "RPBE": 0.46, "ωB97M-V": 0.49}, {"member": "Cl", "r²SCAN+rVV10": 0.3, "HSE06-D3(BJ)": 0.4, "rev-vdW-DF2": 0.33, "RPBE": 0.34, "ωB97M-V": 0.34}, {"member": "Me", "note": "Its own record lists a doubt.", "r²SCAN+rVV10": -1.05, "HSE06-D3(BJ)": -0.86, "rev-vdW-DF2": -0.92, "RPBE": -0.86, "ωB97M-V": -0.88}, {"member": "NMe₂", "note": "Its own record lists a doubt. It counts from a metastable form of the surface, which other members may not.", "r²SCAN+rVV10": -0.54, "HSE06-D3(BJ)": -0.51, "rev-vdW-DF2": -0.43, "RPBE": -0.86}], "agreement": {"margin": 0.03, "all methods but RPBE": {"on_each_member's_sign": {"agree": 4, "disagree": 0}, "on_each_pair's_order": {"agree": 6, "disagree": 0}}, "all methods": {"on_each_member's_sign": {"agree": 4, "disagree": 0}, "on_each_pair's_order": {"agree": 5, "disagree": 0, "too_close_to_tell": 1}}, "HSE06-D3(BJ) against r²SCAN+rVV10": {"on_each_member's_sign": {"agree": 4, "disagree": 0}, "on_each_pair's_order": {"agree": 6, "disagree": 0}, "mean_difference": 0.118, "mean_absolute_difference_as_percent_of_the_mean_size": 20.0, "mean_absolute_difference_in_changes_between_members_as_percent_of_their_mean_size": 9.9}, "rev-vdW-DF2 against r²SCAN+rVV10": {"on_each_member's_sign": {"agree": 4, "disagree": 0}, "on_each_pair's_order": {"agree": 6, "disagree": 0}, "mean_difference": 0.0725, "mean_absolute_difference_as_percent_of_the_mean_size": 12.3, "mean_absolute_difference_in_changes_between_members_as_percent_of_their_mean_size": 7.6}, "ωB97M-V against r²SCAN+rVV10": {"on_each_member's_sign": {"agree": 3, "disagree": 0}, "on_each_pair's_order": {"agree": 3, "disagree": 0}, "mean_difference": 0.08, "mean_absolute_difference_as_percent_of_the_mean_size": 13.3, "mean_absolute_difference_in_changes_between_members_as_percent_of_their_mean_size": 9.3}, "RPBE against r²SCAN+rVV10": {"on_each_member's_sign": {"agree": 4, "disagree": 0}, "on_each_pair's_order": {"agree": 5, "disagree": 0, "too_close_to_tell": 1}, "mean_difference": -0.0225, "mean_absolute_difference_as_percent_of_the_mean_size": 23.4, "mean_absolute_difference_in_changes_between_members_as_percent_of_their_mean_size": 29.2}}}]}